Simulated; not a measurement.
{"formula": "SnTaTe2", "space_group": "P-6m2", "property": "Bader charges", "method": {"name": "r²SCAN+rVV10, with Bader's analysis of the density", "program": "our DFT code", "known_error": "In our tests on over 100 crystals, our DFT code's and VASP's mean charges of an element differed by 0.01 e in the median, and by about 0.3 e at most, in perchlorates, where our DFT code's match a calculation with all the electrons."}, "notes": ["A Bader charge is not an oxidation state: in a salt it's usually smaller, and in an alloy it also counts how the atoms share the space.", "Our own script averages the atoms' charges, and gives any maximum of the density on a bond between two like atoms of a non-metal or metalloid to those atoms.", "Electrons between the atoms, as in an electride, count as an atom's unless the density has a maximum there.", "The values leave out spin–orbit coupling."], "values": {"mean_charges_e": {"Sn": 0.24, "Ta": 1.19, "Te": -0.71}, "mean_basin_volumes_Å3": {"Sn": 33.8, "Ta": 16.0, "Te": 31.2}}, "structure": {"cell": {"a": 3.616, "c": 9.907}, "sites": [["Sn", "1a", 0, 0, 0], ["Ta", "1d", "1/3", "2/3", 0.5], ["Te", "2g", 0, 0, 0.3168]], "relaxed_in": "r²SCAN+rVV10", "starting_structure": "a calculated one from the Alexandria database"}, "ground_state": {"method": "r²SCAN+rVV10", "program": "our DFT code", "energy_above_hull_meV_per_atom": 113, "magnetic_order": "none"}, "run_times": {"this_property": ["Our DFT code, r²SCAN+rVV10 single point with Bader charges (4 atoms, 2,268 k-points): 30 s on 4 vCPUs (Intel Xeon)."]}}